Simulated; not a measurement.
{"formula": "K4NaAuP2", "space_group": "P6_3/mmc", "property": "orbital make-up of the electronic states", "method": {"name": "r²SCAN+rVV10, with Löwdin's projections of the states", "program": "our DFT code", "known_error": "In our tests on 61 crystals, our DFT code and VASP agreed within 0.05 eV on a centre and 1 point on a share nine times in ten, but another choice of orbitals often changes a share by 10 to 60% of itself, and typically moves a centre by 0.1 eV, or by 0.3 for an early metal's d and 0.7 for a metal's p."}, "notes": ["Our DFT code projects the states on free atoms' orbitals, made orthogonal by Löwdin's method, and our own script averages over energy, so counts and shares are approximate.", "A shell's centre is the mean energy of the middle 80% of its filled states, over all its element's atoms, and its marks are the means around their 10% and 90% points. Its count includes its share of the bonds, so a formally empty shell has one too.", "Energies are from the valence-band top, and states are counted down to −12 eV, or −17 for K 3p and P 3p. A shell may have gaps between its marks, so its centre is a mean and needn't be a level. Weight in a distant band can pull a mark far out, and the centre too.", "The shares of the highest filled and the lowest empty state are means over any states that are degenerate with them. Those within 0.3 eV can differ, since a flatter band nearby can outweigh that state.", "These states are calculated without spin–orbit coupling, which would split Au 5d."], "caution": "Some of these results are doubtful; see the notes after them.", "structure": {"cell": {"a": 5.475, "c": 18.625}, "sites": [["K", "4e", 0, 0, 0.1517], ["K", "4f", "1/3", "2/3", 0.0506], ["Na", "2c", "1/3", "2/3", 0.25], ["Au", "2d", "1/3", "2/3", 0.75], ["P", "4f", "1/3", "2/3", 0.6226]], "relaxed_in": "r²SCAN+rVV10", "starting_structure": "a calculated one, made by putting other elements into a structure from the Materials Project or the Crystallography Open Database and relaxing it with the learned potential PET-OMat"}, "values": {"filled_shells": {"K 3p": {"electrons_per_atom": 6.0, "centre_eV": -14.76, "lower_mark_eV": -15.0, "upper_mark_eV": -14.6}, "Au 5d": {"electrons_per_atom": 9.7, "centre_eV": -4.22, "lower_mark_eV": -4.6, "upper_mark_eV": -3.4}, "P 3p": {"electrons_per_atom": 4.6, "centre_eV": -1.2, "lower_mark_eV": -3.8, "upper_mark_eV": -0.1}}, "shares_within_0.3_eV_of_the_valence_band_top_percent": {"P 3p": 82, "Au 5d": 9, "the rest": 9}, "shares_within_0.3_eV_of_the_conduction_band_bottom_percent": {"P 3p": 14, "Au 5d": 1, "the rest": 85}, "shares_of_the_highest_filled_state_percent": {"P 3p": 86, "Au 5d": 9, "the rest": 5}, "shares_of_the_lowest_empty_state_percent": {"Au 5d": 6, "P 3p": 2, "the rest": 92}}, "ground_state": {"method": "r²SCAN+rVV10", "program": "our DFT code", "energy_above_hull_meV_per_atom": 46, "magnetic_order": "none"}, "notes_on_the_results": {"notes": ["The highest energy at which K 3p holds most of the states is −14.54 eV, and the next band begins 4.70 eV above that.", "The rest of the states lies in shells that aren't named, such as most elements' outer s, or in no orbital, as between the atoms. At the conduction-band bottom it is so large that the named shells are a poor description. Most metals' empty p shells aren't projected on, so their neighbours' counts and shares take in part of that weight.", "The remaining notes are on the crystal's structure and ground state.", "At its size, the gap in r²SCAN+rVV10 is typically 20 to 40% too narrow, by our tests, and can be under half the real one."]}, "run_times": {"this_property": ["Our DFT code, r²SCAN+rVV10 single point with density of states (16 atoms, 108 k-points, 432-point k-mesh for the density of states): 29 s on 16 vCPUs (Intel Xeon)."]}}